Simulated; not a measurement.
{"formula": "Ni4Sn3Sb9", "space_group": "Cm", "property": "orbital make-up of the electronic states", "method": {"name": "r²SCAN, with Löwdin's projections of the states", "program": "our DFT code", "known_error": "In our tests on 61 crystals, our DFT code and VASP agreed within 0.05 eV on a centre and 1 point on a share nine times in ten, but another choice of orbitals often changes a share by 10 to 60% of itself, and typically moves a centre by 0.1 eV, or by 0.3 for an early metal's d and 0.7 for a metal's p."}, "notes": ["Our DFT code projects the states on free atoms' orbitals, made orthogonal by Löwdin's method, and our own script averages over energy, so counts and shares are approximate.", "A shell's centre is the mean energy of the middle 80% of its filled states, over all its element's atoms, and its marks are the means around their 10% and 90% points. Its count includes its share of the bonds, so a formally empty shell has one too.", "Energies are from the Fermi level, and states are counted down to −12 eV, or −17 for Sn 5s, Sn 5p, Sb 5s and Sb 5p. A shell may have gaps between its marks, so its centre is a mean and needn't be a level. Weight in a distant band can pull a mark far out, and the centre too.", "Densities of states are of both spins, and are converged to about 5%, except beside narrow peaks and in dips. Those at the Fermi level are averaged over about 0.1 eV, so beside a steep edge they take in its tail.", "The rest of the states lies in shells that aren't named, such as most elements' outer s, or in no orbital, as between the atoms. Most metals' empty p shells aren't projected on, so their neighbours' counts and shares take in part of that weight.", "These states are calculated without spin–orbit coupling, which would split Sb 5p and Sn 5p.", "The remaining notes are on the crystal's structure and ground state.", "r²SCAN puts grey tin, the reference for Sn, about 0.1 eV per atom too far below white tin, the metal (against the real difference in Mehl et al., arXiv:2010.07168). So a metal's formation energy can be about 0.1 eV too high for each Sn atom, as our fit to measured intermetallics also finds, with a wide scatter. That changes its energy above the hull only where elemental Sn is a competing phase."], "values": {"filled_shells": {"Ni 3d": {"electrons_per_atom": 8.9, "centre_eV": -2.6, "lower_mark_eV": -3.8, "upper_mark_eV": -1.7}, "Sn 5s": {"electrons_per_atom": 1.6, "centre_eV": -7.09, "lower_mark_eV": -9.9, "upper_mark_eV": -2.9}, "Sn 5p": {"electrons_per_atom": 2.6, "centre_eV": -2.99, "lower_mark_eV": -8.4, "upper_mark_eV": -0.5}, "Sb 5s": {"electrons_per_atom": 1.7, "centre_eV": -9.57, "lower_mark_eV": -11.9, "upper_mark_eV": -4.6}, "Sb 5p": {"electrons_per_atom": 3.3, "centre_eV": -3.47, "lower_mark_eV": -7.5, "upper_mark_eV": -1.1}}, "states_at_the_fermi_level_per_eV_per_atom": 0.31, "mean_states_per_eV_per_atom_in_ranges_from_the_fermi_level": {"−1.5 to 0 eV": 0.41, "−0.3 to 0 eV": 0.27, "0 to 0.3 eV": 0.35, "0 to 1.5 eV": 0.44}, "shares_at_the_fermi_level_percent": {"Sb 5p": 37, "Ni 3d": 31, "Sn 5p": 15, "Sb 5s": 11, "Sn 5s": 2, "the rest": 4}, "states_at_the_fermi_level_per_eV_per_atom_of_its_element": {"Ni 3d": 0.38, "Sn 5s": 0.036, "Sn 5p": 0.24, "Sb 5s": 0.062, "Sb 5p": 0.2}}, "structure": {"cell": {"a": 12.875, "b": 9.233, "c": 9.091, "beta": 134.96}, "sites": [["Ni", "4b", 0, 0.2469, 0], ["Ni", "4b", 0.0024, 0.2503, 0.5054], ["Sn", "2a", 0.5858, 0, 0.1772], ["Sn", "2a", 0.5839, 0, 0.4915], ["Sn", "2a", 0.9148, 0, 0.5074], ["Sb", "2a", 0.9115, 0, 0.8187], ["Sb", "4b", 0.0938, 0.3369, 0.8455], ["Sb", "4b", 0.2505, 0.1582, 0.6695], ["Sb", "4b", 0.252, 0.1594, 0.3381], ["Sb", "4b", 0.4115, 0.3355, 0.1646]], "relaxed_in": "r²SCAN", "starting_structure": "a calculated one from the Materials Project"}, "ground_state": {"method": "r²SCAN", "program": "our DFT code", "energy_above_hull_meV_per_atom": 18, "magnetic_order": "none"}, "notes_on_the_results": {"notes": ["Within 1.5 eV of the Fermi level the density of states, per eV and atom and averaged over about 0.1 eV, is highest (0.74) at the lower end of that range. Within 1.5 eV of the Fermi level it is lowest (0.23) at −0.80 eV."]}, "run_times": {"this_property": ["Our DFT code, r²SCAN single point with density of states (16 atoms, 6×6×6 k-mesh, 10×10×10 k-mesh for the density of states): 5.3 min on 16 vCPUs (Intel Xeon)."]}}